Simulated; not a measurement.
{"formula": "CaAl2O4", "space_group": "P2_1/m", "property": "point defect", "of": {"defect": "Mg on Al's site", "site": ["Al", "2e", 0.3464, 0.25, 0.8712]}, "method": {"name": "r²SCAN supercell at one k-point, searched from several starting structures in PBEsol, corrected for its size, and set against HSE06's band edges", "program": "VASP 6.6.1, with our DFT code for the band edges and the permittivity, and pydefect 0.10.1 for the correction", "known_error": "Twenty-four acceptors' levels were 0.26 eV from measured ones on average, and mostly too deep, and localised holes were up to 0.8 eV too deep; formation energies were 0.5 eV off for Schottky and Frenkel pairs, nearly all in halides, and a like calculation of neutral oxygen vacancies was 0.8 eV off."}, "notes": ["The remaining notes are on the crystal's structure and ground state.", "The gap in r²SCAN is typically 20 to 30% too narrow, by our tests."], "caution": "Some of these results are doubtful; see the notes after them.", "values": {"host_band_gap_eV": 6.88, "stable_charges": [0, -1], "further_charges_may_be_stable": true, "transition_levels": [{"charges": "0/-1", "above_valence_band_eV": 1.5, "below_conduction_band_eV": 5.38, "kind": "hole localised at the defect"}], "formation_energy_with_fermi_level_at_valence_band_top_eV": {"0": 1.48, "-1": 2.98}, "formation_energy_with_fermi_level_in_mid_gap_eV": -0.46, "growth_for_these_energies": {"favours_the_defect": "most", "chemical_potentials_from_elements_at_0_K_eV": {"Mg": -4.89, "Al": -6.75}, "in_equilibrium_with": ["O₂ gas at 1000 K and 1 bar", "solid Ca₅Al₆O₁₄ from the Materials Project", "solid MgAl₂O₄ from the Materials Project"]}, "unpaired_electrons": {"0": 1, "-1": 0}, "capture_of_a_carrier": {"charge_before": 0, "captures": "electron", "zero_phonon_line_eV": 5.38, "relaxation_energy_eV": 1.39, "mean_phonon_energy_meV": 76, "huang_rhys_factor": 18.2, "classical_barrier_to_nonradiative_capture_eV": 2.87, "emission_peak_if_radiative_eV": 3.99, "emission_width_at_300_K_eV": 0.81}}, "structure": {"cell": {"a": 5.559, "b": 3.762, "c": 7.052, "beta": 101.4}, "sites": [["Ca", "2e", 0.2312, 0.25, 0.4282], ["Al", "2e", 0.3464, 0.25, 0.8712], ["Al", "2e", 0.8442, 0.25, 0.8877], ["O", "2e", 0.0424, 0.25, 0.6969], ["O", "2e", 0.1433, 0.25, 0.0746], ["O", "2e", 0.5568, 0.25, 0.6934], ["O", "2e", 0.6421, 0.25, 0.0715]], "relaxed_in": "r²SCAN", "starting_structure": "a calculated one from the Materials Project"}, "ground_state": {"method": "r²SCAN", "program": "our DFT code", "energy_above_hull_meV_per_atom": 0, "magnetic_order": "none"}, "notes_on_the_results": {"notes": ["Charges from +1 to −1 were calculated, in a supercell of 112 atoms whose images lie 11.0 Å apart. There, at one mean-value k-point, away from Γ, VASP relaxed seven defect structures with PBEsol, and then, with r²SCAN, the best at each charge that the defect held. A relaxation stops, often at its first step in the second functional, once it is predicted to gain under 4 meV more in the first or 8 meV in the second, and that gain is counted. One that runs out of steps may have up to 50 meV left. The size correction (after Kumagai and Oba) uses a static permittivity of 8.9 to 10.4 by axis. Of two sites it is on the one that is lowest at a charge of −1, by 0.10 eV in PBEsol. Its other charges were started only there, and on another site its levels may differ.", "Aligned by the mean electrostatic potential, HSE06's valence-band top lies 0.81 eV below r²SCAN's, and its conduction-band bottom 0.36 eV above r²SCAN's, whose gap is 5.71 eV with the supercell's settings. Unless it is said below, a deep level stays put while those edges move, so its depth changes by that edge's shift.", "At the level (0/−1) the hole is localised on a single O (one with 3 Al and 1 Mg neighbours). Its energy is taken from the orbital that it empties, in the distorted cell with that orbital filled, since r²SCAN would spread it out, and moves with the valence-band top from r²SCAN to HSE06. It isn't known whether the defect can turn positive, since no starting structure put a second hole into the first one's distortion.", "At a charge of −1, it has 6 O at 2.01 to 2.10 Å, where Al had 6 O at 1.88 to 1.99 Å. At a charge of 0 the defect has the localised hole. 75% of its orbital is on one O. The O's 3 bonds to Al, of 1.86 to 1.89 Å, lengthen by 0.11 Å, and its bond to Mg, of 2.07 Å, lengthens by 0.21 Å.", "At a charge of 0 the defect can capture an electron from the conduction-band bottom, which frees 5.38 eV. The atoms then move, by 1.5 amu^½ Å in mass-weighted distance, and give 1.39 eV to phonons, so the emission peaks at 3.99 eV. Of that relaxation, 0.41 eV is the correction for the cell's size, mostly for the ions' polarisation beyond it. The motion and its forces are only those within the cell. By the forces that set off that motion, the phonons' mean energy is 76 meV, and so the Huang–Rhys factor is 18. That makes the band 0.76 eV wide at half its height in the cold, and 0.81 eV at 300 K. The two states' parabolas cross 2.9 eV up, which is the classical barrier to capture without light. Any error in HSE06's gap passes into these energies. Stiff modes rule the phonons' mean energy, so the Huang–Rhys factor is a lower bound. The electron is taken from its band's edge, though by this method it first traps itself in this crystal, by 0.47 eV, which would lower the zero-phonon line by as much. In our tests in GaN, this method's emission peaks were 0.15 to 0.9 eV too low.", "By this method a hole also traps itself in the perfect crystal, by 0.69 eV, so no more than the rest of its depth binds it to the defect.", "O₂ is taken as no richer than at 1000 K and 1 bar, and all else is at 0 K. With the Fermi level less than 3.90 eV below the conduction-band bottom its energy is below zero, so it would form until it had pushed the Fermi level back.", "Only the nearest neighbours are listed, so longer bonds may be left out. HSE06 often makes so wide a gap too narrow, by a few tenths of an eV or, in the widest, by over 2 eV, so levels may lie further from one edge or both than is given, and one just inside the true gap may be missed. The edges' error also passes into the formation energies of charged states, and of those with a shallow or localised carrier."]}, "run_times": {"this_property": ["Our DFT code, r²SCAN single point (14 atoms, 60 k-points): 4 s on 4 vCPUs (AMD EPYC).", "Our DFT code, HSE06 single point with band energies (14 atoms, 36 k-points, bands at 4 k-points): 27 s on 16 vCPUs (AMD EPYC).", "Our DFT code, r²SCAN single point with band energies (14 atoms, 128 k-points, bands at 4 k-points): 10 s on 4 vCPUs (AMD EPYC).", "Our DFT code, r²SCAN DFPT Γ-point phonons, permittivity and Born charges with their ground state (14 atoms, 60 k-points, further k-points of its own for the field's response): 17 s on 16 vCPUs (AMD EPYC).", "pydefect, finite-size charge corrections, 16 runs: 2 to 3 s each on 4 vCPUs, summing to 38 s.", "Its runs, timed or not, include those on the perfect crystal, and any on an element, but not those behind its hull of competing phases."]}}